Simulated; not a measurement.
{"formula": "KLiInCl3", "space_group": "P2_1/m", "property": "Bader charges", "method": {"name": "r²SCAN+rVV10, with Bader's analysis of the density", "program": "our DFT code", "known_error": "In our tests on over 100 crystals, our DFT code's and VASP's mean charges of an element differed by 0.01 e in the median, and by about 0.3 e at most, in perchlorates, where our DFT code's match a calculation with all the electrons."}, "notes": ["Sites are numbered by element in the order of the structure's list, and are given only where an element's atoms differ by 0.05 e or more.", "A Bader charge is not an oxidation state: in a salt it's usually smaller, and in an alloy it also counts how the atoms share the space.", "Our own script averages the atoms' charges, and gives any maximum of the density on a bond between two like atoms of a non-metal or metalloid to those atoms.", "The remaining notes are on the crystal's structure and ground state.", "The gap of a halide in r²SCAN+rVV10 is typically 25 to 35% too narrow, by our tests."], "values": {"mean_charges_e": {"K": 0.85, "Li": 0.9, "In": 0.75, "Cl": -0.83}, "charges_of_unlike_sites_e": {"Cl1": -0.9, "Cl2": -0.84, "Cl3": -0.76}, "mean_basin_volumes_Å3": {"K": 20.6, "Li": 3.6, "In": 33.6, "Cl": 34.1}}, "structure": {"cell": {"a": 9.14, "b": 4.032, "c": 9.222, "beta": 89.81}, "sites": [["K", "2e", 0.1751, 0.25, 0.131], ["Li", "2e", 0.5812, 0.25, 0.1049], ["In", "2e", 0.2052, 0.25, 0.5967], ["Cl", "2e", 0.5459, 0.25, 0.8453], ["Cl", "2e", 0.8326, 0.25, 0.132], ["Cl", "2e", 0.9054, 0.25, 0.6308]], "relaxed_in": "r²SCAN+rVV10", "starting_structure": "a calculated one from the Alexandria database"}, "ground_state": {"method": "r²SCAN+rVV10", "program": "our DFT code", "energy_above_hull_meV_per_atom": 66, "magnetic_order": "none"}, "notes_on_the_results": {"notes": ["The basins leave out 6% of the cell, where the density is under 0.001 electrons per bohr³."]}, "run_times": {"this_property": ["Our DFT code, r²SCAN+rVV10 single point with Bader charges (12 atoms, 108 k-points): 17 s on 16 vCPUs (Intel Xeon)."]}}